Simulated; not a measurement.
{"formula": "NaBO2", "space_group": "R-3c", "property": "relaxed structure and ground state", "method": {"name": "AM05", "program": "VASP 6.6.1", "in_general": "The crystal is relaxed with density functional theory in VASP, a plane-wave PAW code, using AM05, a GGA functional, with spin. DFT starts from a learned potential's guess (PET-MAD or PET-OMat) where that lies near the starting structure, and from the starting structure too where the guess goes far. A few collinear magnetic orders are tried wherever a moment survives, and the relaxation keeps the starting symmetry unless such an order lowers it. All this is at 0 K, for perfectly ordered crystals, without zero-point energy, spin–orbit coupling, a Hubbard U or long-range dispersion forces. VASP gives the energies, forces and stresses, and our own optimiser moves the atoms and the cell, with the stress corrected for the finite cutoff."}, "values": {"volume_Å3_per_atom": 11.24, "density_g_per_cm3": 2.43, "band_gap_eV": 4.2, "least_direct_gap_eV": 4.2, "magnetic_order": "none"}, "structure": {"cell": {"a": 11.951, "c": 6.546}, "sites": [["Na", "18e", 0.4375, 0, 0.25], ["B", "18e", 0.1207, 0, 0.25], ["O", "18e", 0.2306, 0, 0.25], ["O", "18e", 0.8839, 0, 0.25]], "relaxed_in": "AM05", "starting_structure": "a calculated one from the Materials Project", "before_relaxation": {"space_group": "R-3c", "cell": {"a": 11.839, "c": 6.311}, "sites": [["Na", "18e", 0.4368, 0, 0.25], ["B", "18e", 0.1218, 0, 0.25], ["O", "18e", 0.2323, 0, 0.25], ["O", "18e", 0.8832, 0, 0.25]]}}, "notes_on_the_results": {"notes": ["Relaxed NaBO₂: space group R-3c, 24 atoms in the primitive cell, 11.24 Å³ per atom, 2.43 g/cm³", "Neighbours: Na has 7 O at 2.47 to 2.61 Å. B has 3 O (1 at 1.31 and 2 at 1.42 Å). O1 has 1 B at 1.31 Å and 5 Na (1 at 2.47, 2 at 2.51 and 2 at 2.61 Å). O2 has 2 B at 1.42 Å (124° apart) and 2 Na at 2.50 Å. The shortest Na–B distance is 2.86 Å and Na–Na 3.07 Å.", "Elemental O couldn't be calculated in AM05, so there is no formation energy.", "Magnetism: no moments survive from a start with parallel spins.", "Band gap (AM05): 4.20 eV, direct, at Γ."]}, "run_times": {"this_calculation": ["The learned potential PET-MAD, first guess at the structure, which DFT may not use (24 atoms): 12 s on 4 vCPUs (Intel Xeon).", "VASP, AM05 single point, 2 runs (24 atoms): 39 s (3×3×3 k-mesh, spin-polarised, light settings) and 39 s (80 k-points) on 32 vCPUs (AMD EPYC).", "The learned potential PET-OMat, finite-difference Hessian to precondition DFT's relaxation (24 atoms): 15 s on 4 vCPUs (Intel Xeon).", "VASP, AM05 relaxation (24 atoms, 3×3×3 k-mesh, 4 steps): 94 s on 32 vCPUs (AMD EPYC).", "VASP, AM05 single point with band energies (24 atoms, 32 k-points, bands at 51 k-points): 59 s on 32 vCPUs (Intel Xeon).", "Together these used 2.1 vCPU-hours."]}}